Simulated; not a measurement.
{"formula": "Cs3PSe4", "space_group": "Pnma", "property": "band gap under pressure", "method": {"name": "r²SCAN+rVV10, from cells of slightly less and more volume with the shape and atoms relaxed, at 0 K", "program": "dft", "known_error": "In our tests of r²SCAN on nine mostly stiff crystals without moments, the gap's dE/d ln V was on average 1.0 eV from the measured one and its dE/dP 7 meV per GPa, though a soft crystal's error per GPa can be many times that."}, "notes": ["The remaining notes are on the crystal's structure and ground state.", "The gap in r²SCAN+rVV10 is typically 20 to 30% too narrow, by our tests."], "structure": {"cell": {"a": 9.922, "b": 11.916, "c": 9.902}, "sites": [["Cs", "4c", 0.1582, 0.25, 0.0981], ["Cs", "8d", 0.0336, 0.5381, 0.2967], ["P", "4c", 0.2246, 0.25, 0.5243], ["Se", "4c", 0.0182, 0.25, 0.4374], ["Se", "4c", 0.2158, 0.25, 0.7468], ["Se", "8d", 0.1703, 0.5967, 0.9561]], "relaxed_in": "r²SCAN+rVV10", "starting_structure": "a calculated one from the Materials Project"}, "values": {"gap_slope_with_pressure_meV_per_GPa": 73.4, "gap_slope_with_log_volume_eV": -1.23, "least_direct_gap_slope_with_log_volume_eV": -1.42, "hydrostatic_bulk_modulus_GPa": 16.7}, "ground_state": {"method": "r²SCAN+rVV10", "program": "dft", "energy_above_hull_meV_per_atom": 0, "band_gap_eV": 2.38, "magnetic_order": "none"}, "notes_on_the_results": {"notes": ["With 2% less and more volume (steps of 0.02 in ln V), and the shape and atoms relaxed, the pressure changes by +0.35 and −0.32 GPa, which is a bulk modulus of 16.7 GPa. Each 1% of volume changes a by 0.35%, b by 0.37% and c by 0.28%.", "The r²SCAN+rVV10 gap changes by +24 meV when squeezed and by −25 meV when stretched, so dE/d ln V is −1.23 eV and dE/dP is 73.4 meV per GPa.", "The least direct gap changes by +28 meV when squeezed and by −29 meV when stretched, so its dE/d ln V is −1.42 eV and its dE/dP is 84.9 meV per GPa."]}, "run_times": {"this_property": ["r²SCAN+rVV10 relaxation in a fixed cell, 8 runs (32 atoms, 36 k-points): from 19 s (1 step) to 80 s (5 steps) on 16 vCPUs (Intel Xeon), summing to 7.0 min.", "r²SCAN+rVV10 single point with band energies, 3 runs (32 atoms, 8 k-points, bands at 64 k-points): 53 to 63 s each on 16 vCPUs (Intel Xeon), summing to 2.9 min.", "Together these used 2.6 vCPU-hours."]}}